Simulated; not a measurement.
{"formula": "MnRu3", "space_group": "Imm2", "property": "Mössbauer parameters", "of": {"nucleus": "99Ru"}, "method": {"name": "r²SCAN", "program": "dft", "known_error": "In our tests its isomer shifts missed 11 measured ones by 0.06 mm/s on average, of a range of 1.9."}, "notes": ["The parameters are for atoms at rest. Velocities are for the γ ray of 89.4 keV. The coupling is eQVzz, for the excited level's tabulated quadrupole moment Q of +231 mb (Stone, IAEA, INDC(NDS)-0833, 2021). A site's number counts its element's sites in the structure's order.", "The hyperfine field rests on the calculated magnetic order, leaves out its orbital and dipolar parts, which can be as large, and isn't given as a value. In our tests on two oxides, with parallel spins, it was 0.9 and 2.9 times the measured one.", "The isomer shift is against Ru metal, from the density at the nucleus by a straight line that is fitted to the measured shifts of 11 sites. Four of those are complex ions, which we calculated in salts of our own choice. We haven't compared this nucleus's calculated couplings with measured ones.", "The gradients are those of the magnetic state, whose order, uneven filling of the orbitals or slight distortion can give a site a gradient or an asymmetry that the structure's symmetry forbids.", "The remaining notes are on the crystal's structure and ground state.", "r²SCAN can give a metal moments that are too large, or that the real one lacks, and can choose the wrong order."], "caution": "The crystal's structure or ground state is in some doubt; see the notes after the results.", "structure": {"cell": {"a": 2.707, "b": 8.554, "c": 4.631}, "sites": [["Mn", "2a", 0, 0, 0], ["Ru", "2b", 0, 0.5, -0.0028], ["Ru", "4d", 0, 0.2484, 0.6638]], "relaxed_in": "r²SCAN", "starting_structure": "a calculated one from the Alexandria database"}, "values": {"sites": {"Ru1": {"isomer_shift_mm_per_s": 0.04, "quadrupole_coupling_mm_per_s": 0.18, "Vzz_1e21_V_per_m2": 2.34, "asymmetry": 0.53, "Vzz_axis": "along c", "contact_hyperfine_field_T": null}, "Ru2": {"isomer_shift_mm_per_s": 0.04, "quadrupole_coupling_mm_per_s": 0.1, "Vzz_1e21_V_per_m2": 1.29, "asymmetry": 0.1, "Vzz_axis": "at 88° to its shortest bond (to Ru)", "contact_hyperfine_field_T": null}}, "mean_isomer_shift_mm_per_s": 0.04}, "ground_state": {"method": "r²SCAN", "program": "dft", "energy_above_hull_meV_per_atom": 36, "magnetic_order": "antiferromagnetic"}, "notes_on_the_results": {"notes": ["At Ru1 the calculation gives a contact hyperfine field of size 0.1 T.", "At Ru2 the calculation gives a contact hyperfine field of size 4.2 T.", "By Löwdin's projections, Ru1's d orbitals hold 7.29 electrons, and dxy + dx²−y² − (dxz + dyz)/2 − dz² is −0.12, with z along the axis of Vzz; Ru2's d orbitals hold 7.27 electrons, and dxy + dx²−y² − (dxz + dyz)/2 − dz² is −0.04, with z along the axis of Vzz. These counts move charge from anions to cations, so they compare only between sites with like neighbours, and to about 0.03 electron. A positive imbalance makes Vzz more positive, but uneven p orbitals, which aren't counted, often outweigh it.", "The remaining notes are on the crystal's structure and ground state.", "In its magnetic order, a distortion shifts atoms by up to 0.02 Å, which is averaged out in the structure that is given."]}, "run_times": {"this_property": ["r²SCAN single point with electric field gradients, 2 runs (8 atoms, spin-polarised): 93 s (2,028 k-points) and 3.0 min (3,840 k-points) on 16 vCPUs (Intel Xeon).", "r²SCAN single point (8 atoms, 900 k-points, spin-polarised): 1.9 min on 16 vCPUs (Intel Xeon).", "Together these used 1.7 vCPU-hours."]}}